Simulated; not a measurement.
{"formula": "Ba2Ni2ClF7", "space_group": "P2_1/m", "property": "surface energy and band edges", "of": {"face": "(0 1 0)", "termination": "half a plane of F, with Ba2Ni2ClF at 1.46 Å beneath it as cut"}, "method": {"name": "r²SCAN+U (U = 2.4 eV on Ni) on a slab, with HSE06 for the band edges that are marked so", "program": "dft", "known_error": "Magnets with a gap are untested, and on ten faces of other crystals ionisation energies were on average 0.8 eV too low in r²SCAN and 0.4 eV off in HSE06, and up to 1.7 and 1.1 too low. No slab in those tests had a U."}, "notes": ["The slab was started in the crystal's magnetic order, and no other was tried at the face.", "The band edges are the crystal's own, and leave out the face's states in the gap.", "The moments are sizes, for each element's outermost atoms, however deep those lie. Each is within a sphere whose radius is about 0.4 of its atom's shortest bond, so a change in that bond at the face changes the value by that alone.", "The cut leaves half of one plane on each side, and a face that ends in a whole plane can have very different values.", "The cut breaks 15.5 Ba–F (2.67 to 2.97 Å), 6.2 Ni–F (1.97 to 1.99 Å) and 3.1 Ba–Cl (3.27 Å) bonds per nm², for the two new faces together.", "With a U, the d or f electrons at a face may have several states, and no other was sought.", "The slab is bare and stoichiometric. A learned potential (PET-OMat) chose its cut and starting positions, from which r²SCAN+U relaxed it, with its middle held. A reconstruction may have been missed.", "The remaining notes are on the crystal's structure and ground state.", "In our tests on five chlorides and bromides, the gap in r²SCAN with a U was up to 1.5 eV too narrow. We have tested no fluoride, whose gap may be several eV too narrow.", "r²SCAN+U can choose the wrong magnetic order, or give one to a crystal that really has none."], "caution": "Some of these results are doubtful; see the notes after them.", "structure": {"cell": {"a": 7.619, "b": 5.788, "c": 8.814, "beta": 106.7}, "sites": [["Ba", "2e", 0.169, 0.25, 0.4113], ["Ba", "2e", 0.2065, 0.25, 0.9284], ["Ni", "2e", 0.6737, 0.25, 0.2665], ["Ni", "2e", 0.685, 0.25, 0.826], ["Cl", "2e", 0.6213, 0.25, 0.5321], ["F", "2e", 0.7464, 0.25, 0.0644], ["F", "4f", 0.127, 0.5094, 0.1579], ["F", "4f", 0.1398, 0.5037, 0.6558], ["F", "4f", 0.4938, 0.4978, 0.1738]], "relaxed_in": "r²SCAN+U (U = 2.4 eV on Ni)", "starting_structure": "a measured one from the Crystallography Open Database", "slab": {"atoms": 72, "thickness_A": 17.4, "surface_cell": {"a": 7.62, "b": 8.81, "gamma": 106.7}}}, "values": {"surface_energy_J_per_m2": 0.63, "ionisation_energy_eV": 7.47, "electron_affinity_eV": 2.76, "ionisation_energy_hse06_eV": 8.04, "electron_affinity_hse06_eV": 2.23, "gap_at_face_eV": 3.93, "filled_surface_states_above_valence_top_eV": 0.3, "empty_surface_states_below_conduction_bottom_eV": 0.49, "tensile_surface_stress_averaged_over_directions_N_per_m": 1.3, "outer_atoms_move_out_from_slab_middle_A": {"F": {"least": -0.64, "greatest": -0.14}}, "moment_within_spheres_of_topmost_atoms_μB": {"Ni": 1.71}, "their_moment_within_spheres_in_the_crystal_μB": {"Ni": 1.72}}, "ground_state": {"method": "r²SCAN+U", "program": "dft", "energy_above_hull_meV_per_atom": 0, "magnetic_order": "ferrimagnetic"}, "notes_on_the_results": {"notes": ["Relaxing forms new Ni–F bonds of 2.04 Å in place of severed ones.", "It moves F atoms by up to 2.2 Å, so the values are of a face that has rearranged, and may no longer end as it was cut.", "The remaining notes are on the crystal's structure and ground state.", "Its opposed Ni moments are equal, as in an antiferromagnet, and it counts as ferrimagnetic only because no symmetry relates their sites."]}, "run_times": {"this_property": ["The learned potential PET-OMat, first guess at the structure, which DFT may not use (24 atoms): 14 s on 4 vCPUs (AMD EPYC).", "The learned potential PET-OMat, screening and relaxations of candidate slabs, 4 runs: from 87 s (at most 96 atoms, 1 face) to 9.5 min (at most 96 atoms, 14 faces) on 16 vCPUs, summing to 19 min.", "r²SCAN+U relaxation in a fixed cell, 6 runs (spin-polarised, cell with vacuum): from 40 s (48 atoms, 9 k-points, 6 steps) to 2.0 min (72 atoms, 6 k-points, 4 steps) on 16 vCPUs, summing to 7.8 min.", "r²SCAN+U single point, 12 runs (spin-polarised): from 9 s (24 atoms, 36 k-points) to 66 s (72 atoms, 9 k-points, cell with vacuum) on 16 vCPUs, summing to 5.9 min.", "r²SCAN+U single point with band energies, 3 runs (72 atoms, spin-polarised, cell with vacuum): from 1.9 min (12 k-points, bands at 22 k-points) to 3.3 min (9 k-points, bands at 20 k-points) on 16 vCPUs, summing to 7.5 min.", "r²SCAN+U single point with band energies, 2 runs (24 atoms, bands at 1 k-point, spin-polarised): 42 s (18 k-points) and 57 s (24 k-points) on 4 vCPUs (Intel Xeon).", "HSE06 single point with band energies (24 atoms, 18 k-points, bands at 2 k-points, spin-polarised): 79 s on 16 vCPUs (Intel Xeon).", "HSE06 single point, 3 runs (48 atoms, spin-polarised, cell with vacuum): from 2.2 min (4 k-points) to 2.4 min (6 k-points) on 16 vCPUs (AMD EPYC), summing to 7.0 min.", "Together these used 13 vCPU-hours.", "These runs were for 3 cuts of its faces together."]}}